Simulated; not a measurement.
{"formula": "BaCa2SnBr8", "space_group": "P2/m", "property": "band gap", "method": {"name": "HSE06, without phonons or spin–orbit coupling, but for the values that name the coupling", "program": "dft", "known_error": "In our tests on 31 oxides and halides of Zn, Cd, Ga, In, Ge, Sn or Sb, HSE06's gap was nearly always narrower than the measured one, by 0.55 eV on average."}, "notes": ["The change that spin–orbit coupling makes to the gap is from HSE06 made self-consistent with it.", "Coordinates of k are in the reciprocal axes of the conventional cell."], "values": {"band_gap_eV": 3.94, "gap_type": "direct", "valence_top_at": "zone-boundary point k = (0.5, 0.5, 0)", "conduction_bottom_at": "zone-boundary point k = (0.5, 0.5, 0)", "least_direct_gap_eV": 3.94, "band_gap_with_spin_orbit_eV": 3.83, "gap_type_with_spin_orbit": "indirect, but nearly direct", "least_direct_gap_with_spin_orbit_eV": 3.85}, "structure": {"cell": {"a": 6.751, "b": 8.923, "c": 7.015, "beta": 90.38}, "sites": [["Ba", "1a", 0, 0, 0], ["Ca", "2l", 0.5, 0.2562, 0.5], ["Sn", "1b", 0, 0.5, 0], ["Br", "2m", 0.2662, 0, 0.6273], ["Br", "2n", 0.2567, 0.5, 0.6486], ["Br", "4o", 0.2649, 0.2666, 0.1563]], "relaxed_in": "r²SCAN+rVV10", "starting_structure": "a calculated one from the Alexandria database"}, "ground_state": {"method": "r²SCAN+rVV10", "program": "dft", "energy_above_hull_meV_per_atom": 63, "band_gap_eV": 3.43, "band_gap_with_spin_orbit_eV": 3.33, "magnetic_order": "none"}, "run_times": {"this_property": ["HSE06 single point with band energies, 2 runs (12 atoms): 10 s (8 k-points, bands at 1 k-point) and 16 s (16 k-points, bands at 5 k-points) on 16 vCPUs (Intel Xeon).", "HSE06+SOC single point with band energies (12 atoms, 8 k-points, bands at 1 k-point): 29 s on 16 vCPUs (Intel Xeon).", "Together these used 15 vCPU-minutes."]}}